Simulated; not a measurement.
{"formula": "Cs2ScTe3", "space_group": "Cmcm", "property": "electric field gradients and quadrupole couplings", "method": {"name": "r²SCAN+rVV10", "program": "dft", "known_error": "In our tests on 74 crystals, 83 quadrupole couplings of various elements lay typically 10% from the measured ones, and within 25% four times in five, though small ones can be far off."}, "notes": ["The gradients are for atoms at rest. Vzz is the tensor's principal value of largest size. A coupling is the size of eQVzz/h, for the isotope's tabulated quadrupole moment Q (Stone, IAEA, INDC(NDS)-0833, 2021). A site's number counts its element's sites in the structure's order.", "Spin–orbit coupling is left out, which can move the gradients at and beside Te. In our tests it moved some heavy elements' by next to nothing, and Bi's in Bi₂Se₃ by over half."], "caution": "Some of these results are doubtful; see the notes after them.", "values": {"sites": {"Cs": {"Vzz_1e21_V_per_m2": 4.31, "asymmetry": 0.4, "isotope": "133Cs", "quadrupole_coupling_size_MHz": 0.357, "highest_NQR_line_MHz": 0.075}, "Sc": {"Vzz_1e21_V_per_m2": 1.72, "asymmetry": 0.11, "Vzz_axis": "along c", "isotope": "45Sc", "quadrupole_coupling_size_MHz": 9.13, "highest_NQR_line_MHz": 1.95}, "Te1": {"Vzz_1e21_V_per_m2": -5.34, "asymmetry": 0.12}, "Te2": {"Vzz_1e21_V_per_m2": 42.8, "asymmetry": 0.06}}}, "structure": {"cell": {"a": 14.375, "b": 10.712, "c": 6.677}, "sites": [["Cs", "8g", 0.1445, 0.1625, 0.25], ["Sc", "4c", 0, 0.5996, 0.25], ["Te", "4c", 0, 0.8515, 0.25], ["Te", "8e", 0.3539, 0, 0]], "relaxed_in": "r²SCAN+rVV10", "starting_structure": "a calculated one from the Open Quantum Materials Database"}, "ground_state": {"method": "r²SCAN+rVV10", "program": "dft", "energy_above_hull_meV_per_atom": 44, "magnetic_order": "none"}, "notes_on_the_results": {"notes": ["At Sc, a coarser mesh of k-points changes the gradient by 8%.", "At Cs, Te1 and Te2, a coarser mesh of k-points may change the gradient by up to a quarter, or by 0.04 × 10²¹ V/m² where it is small."]}, "run_times": {"this_property": ["r²SCAN+rVV10 single point with electric field gradients, 2 runs (12 atoms): 30 s (360 k-points) and 35 s (192 k-points) on 16 vCPUs (Intel Xeon)."]}}